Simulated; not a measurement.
{"formula": "Ba2AuGe", "space_group": "P2_1/m", "property": "optical response and colour of a metal", "method": {"name": "r²SCAN", "program": "dft", "known_error": "In our tests on 21 metals, its reflectance near 633 nm missed the measured one by 4 percentage points in the median, but by 19 to 28 in copper, TiN and AuAl₂, and in an earlier test by 38 in VN."}, "notes": ["The spectrum is that of independent particles, without local fields or spin–orbit coupling. The free electrons' damping isn't calculated, but taken as 0.1 eV. The transitions between bands are smeared by 0.1 eV, and their lifetimes, which would smooth peaks and dips, are left out.", "A reflectance is a flat surface's at normal incidence, and the colour is that of its mirror reflection in daylight. They and ε are means over polarisations. The film is free-standing and has that mean ε, and the sunlight is AM1.5G. The sphere is far smaller than the wavelength, and a value for a range is a mean over photon energy. The dip is the lowest clear local minimum from 390 to 750 nm, and its place is only rough.", "r²SCAN puts the filled d bands of Au too high, so any transitions from them begin too low, in a true metal by some tenths of an eV.", "The lowest plasmon is taken as the first energy at which ε₁ rises through zero with an ε₂ under 2, or under 5 if that zero is sharp. The strongest peak of energy loss can lie far higher. Over 8 eV ε₁ often grazes zero, so the plasmon can be many eV wide, and another zero could have counted. Its energy hasn't been tested against measurement."], "values": {"unscreened_plasma_energy_of_free_electrons_eV": 2.24, "least_unscreened_plasma_energy_over_polarisations_eV": 1.5, "polarisation_of_plasmon_and_onset": "in the direction in which the crystal conducts best", "lowest_plasmon_eV": 9.47, "interband_onset_eV": null, "reflectance_percent": {"450 nm": 37, "550 nm": 41, "633 nm": 40, "650 nm": 41}, "permittivity_at_633_nm": {"ε1": 2.3, "ε2": 11}, "dip_in_reflectance": {"wavelength_nm": 390, "reflectance_percent": 28}, "interband_ε2": {"0.5 eV": 8.8, "0.75 eV": 11, "1 eV": 19, "1.25 eV": 18, "1.5 eV": 18, "2 eV": 11, "3 eV": 6.0, "5 eV": 7.2}, "colour_CIELAB": {"L*": 70, "a*": -4, "b*": 4, "C*": 5}, "sunlight_absorbed_by_an_opaque_piece_percent": 56, "daylight_through_a_10_nm_film_percent": 39, "width_of_hyperbolic_range_eV": 0.04, "absorption_of_a_small_sphere_in_water_um2_per_um3": {"400 to 700 nm": 22, "700 to 1350 nm": 6.8}, "mean_interband_ε2_from_800_to_2500_nm": 15}, "structure": {"cell": {"a": 6.437, "b": 4.763, "c": 9.282, "beta": 108.11}, "sites": [["Ba", "2e", 0.2064, 0.25, 0.424], ["Ba", "2e", 0.713, 0.25, 0.9334], ["Au", "2e", 0.176, 0.25, 0.7772], ["Ge", "2e", 0.6503, 0.25, 0.2829]], "relaxed_in": "r²SCAN", "starting_structure": "a calculated one from the Alexandria database"}, "ground_state": {"method": "r²SCAN", "program": "dft", "energy_above_hull_meV_per_atom": 74, "magnetic_order": "none"}, "notes_on_the_results": {"notes": ["The free electrons' plasma energy is 2.24 eV (3.1 along b, 1.7 at 34° from a and 1.5 at 16° from c). The plasmon is given for light polarised in the direction in which the crystal conducts best. That polarisation's ε₁ first rises through zero at 0.71 eV, but with an ε₂ of 15 that is too damped to count as a plasmon. The lowest zero that is sharp, or has little loss, is the plasmon at 9.47 eV.", "Up to 8 eV, the mean ε₂ of the transitions between bands has local peaks of 19 at 1.2 eV, 9.5 at 3.6 eV and 8.0 at 5.1 eV. For light polarised in the direction in which the crystal conducts best, the ε₂ of the transitions between bands is already over 1 at 0.3 eV, the lowest energy that is looked at, so no onset is given. A clear window, in which it stays under 1 just above the plasmon, is looked for only where the plasmon lies under 5 eV.", "At 633 nm, by axis, ε is 1.3 + 12i along b, 2.2 + 7.9i at 53° from c and 3.3 + 13i at 35° from a. Depending on the polarisation, the reflectance runs from 32 to 44%, a contrast of 12 points.", "Between 0.5 and 5 eV, a small sphere of it in water absorbs with its most prominent peak at 2.96 eV, where its cross-section for each volume is 33 μm² per μm³ and ε is −1.3 + 6.6i for the polarisation that absorbs most. By 5 eV that cross-section has risen further, to 57. The sphere's plasmon needs ε₁ near −3.5 and a small ε₂.", "From 3.59 eV to 5.11 eV, ε₁ is negative for one polarisation and positive for another, and that is the widest of several such stretches. But to count as hyperbolic it has to be larger in size than ε₂ in both, and no such range is 0.05 eV wide. Within that stretch it comes nearest at 3.80 eV, where ε is −3.1 + 7.7i along b and 4.3 + 5.1i at 40° from c."]}, "run_times": {"this_property": ["r²SCAN single point with independent-particle optics (8 atoms, 240 k-points, 120-point k-mesh for the optics, 147 bands, k·p interpolation between the k-points): 2.1 min on 4 vCPUs (Intel Xeon)."]}}